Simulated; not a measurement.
{"formula": "AgGa5Te8", "space_group": "C2", "property": "electric field gradients and quadrupole couplings", "method": {"name": "r²SCAN+rVV10", "program": "dft", "known_error": "In our tests on 74 crystals, 83 quadrupole couplings of various elements lay typically 10% from the measured ones, and within 25% four times in five, though small ones can be far off."}, "notes": ["The gradients are for atoms at rest. Vzz is the tensor's principal value of largest size. A coupling is the size of eQVzz/h, for the isotope's tabulated quadrupole moment Q (Stone, IAEA, INDC(NDS)-0833, 2021). A site's number counts its element's sites in the structure's order.", "Spin–orbit coupling is left out, which can move the gradients at and beside Te. In our tests it moved some heavy elements' by next to nothing, and Bi's in Bi₂Se₃ by over half.", "The remaining notes are on the crystal's structure and ground state.", "The ground state's two gaps alone don't show whether spin–orbit coupling has inverted the bands.", "r²SCAN+rVV10 puts Cu's and Ag's filled d levels too high, so such a compound's gap is typically 0.6 to 1.1 eV too narrow, and can close.", "With spin–orbit coupling a gap in r²SCAN+rVV10 is usually too narrow, unless the bands are inverted, so it needn't be nearer the real one than the gap without."], "caution": "Some of these results are doubtful; see the notes after them.", "values": {"sites": {"Ag": {"Vzz_1e21_V_per_m2": 1.26, "asymmetry": 0.44}, "Ga1": {"Vzz_1e21_V_per_m2": -4.54, "asymmetry": 0.97, "Vzz_axis": "along a", "isotope": "69Ga", "quadrupole_coupling_size_MHz": 18.8, "highest_NQR_line_MHz": 10.7}, "Ga2": {"Vzz_1e21_V_per_m2": -4.4, "asymmetry": 0.99, "isotope": "69Ga", "quadrupole_coupling_size_MHz": 18.2, "highest_NQR_line_MHz": 10.5}, "Ga3": {"Vzz_1e21_V_per_m2": -0.71, "asymmetry": 0.59, "Vzz_axis": "at 38° to its shortest bond (to Te)", "isotope": "69Ga", "quadrupole_coupling_size_MHz": 2.92, "highest_NQR_line_MHz": 1.54}, "Ga4": {"Vzz_1e21_V_per_m2": -3.98, "asymmetry": 0.9, "Vzz_axis": "at 31° to its shortest bond (to Te)", "isotope": "69Ga", "quadrupole_coupling_size_MHz": 16.5, "highest_NQR_line_MHz": 9.28}, "Te1": {"Vzz_1e21_V_per_m2": -30.4, "asymmetry": 0.14}, "Te2": {"Vzz_1e21_V_per_m2": -34.8, "asymmetry": 0.6}, "Te3": {"Vzz_1e21_V_per_m2": -29.9, "asymmetry": 0.27}, "Te4": {"Vzz_1e21_V_per_m2": -37.9, "asymmetry": 0.58}}}, "structure": {"cell": {"a": 8.497, "b": 11.877, "c": 8.516, "beta": 90.36}, "sites": [["Ag", "2a", 0, 0, 0], ["Ga", "2a", 0, 0.4835, 0], ["Ga", "2b", 0, 0.01, 0.5], ["Ga", "2b", 0, 0.4949, 0.5], ["Ga", "4c", 0.2358, 0.2465, 0.2515], ["Te", "4c", 0.0073, 0.6277, 0.2477], ["Te", "4c", 0.0265, 0.1368, 0.7435], ["Te", "4c", 0.2435, 0.8669, 0.4822], ["Te", "4c", 0.2477, 0.3569, 0.9876]], "relaxed_in": "r²SCAN+rVV10", "starting_structure": "a guess, made by putting other elements into another crystal's structure, and relaxing or resizing it with learned potentials"}, "ground_state": {"method": "r²SCAN+rVV10", "program": "dft", "energy_above_hull_meV_per_atom": 0, "magnetic_order": "none"}, "notes_on_the_results": {"notes": ["By Löwdin's projections, Ga1's p orbital along the axis of Vzz holds 0.66 electrons, and the two across it 0.61 each on average; Ga2's p orbital along the axis of Vzz holds 0.67 electrons, and the two across it 0.63 each on average; Ga4's p orbital along the axis of Vzz holds 0.66 electrons, and the two across it 0.62 each on average. These counts move charge from anions to cations, so they compare only between sites with like neighbours, and to about 0.03 electron. In our tests an imbalance of under 0.2 electron followed the gradient poorly.", "Where the asymmetry is near 1, Vzz's sign and axis say little.", "The remaining notes are on the crystal's structure and ground state.", "An estimate puts this formula's other structure higher. It rests on a stored DFT result in the DFT code's r²SCAN, shifted by a fit to the scale of the DFT code's r²SCAN+rVV10. Only the shift depends on a structure that a learned potential relaxed."]}, "run_times": {"this_property": ["r²SCAN+rVV10 single point with electric field gradients (14 atoms, 5×5×5 k-mesh): 27 s on 16 vCPUs (AMD EPYC).", "r²SCAN+rVV10 single point (14 atoms, 5×5×5 k-mesh): 41 s on 16 vCPUs (AMD EPYC).", "Together these used 18 vCPU-minutes."]}}